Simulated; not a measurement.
{"series": "A free film of monoclinic (P2₁/c) ZrO2 with (-111) faces, 6 layers of cations thick, at its crystal's own lattice, with both faces ended alike, doped with 1 × (1 Sr for Zr and 1 O vacancy) in the cell", "what_changes": "the ending", "about": "These values are gathered from the members' own records, and the series may have further members that aren't given here. A pair of members is compared in the methods that have both. The methods disagree on it if two put it in opposite orders, each by more than any stated margin, and it's otherwise too close to tell if one is within that margin. Signs are counted likewise. A percentage is null where the mean size is within the margin. Agreement between methods doesn't show that they're right.", "quantities": [{"quantity": "the segregation energy from the middle to the top layer, in eV for each atom of the first-named dopant", "methods_and_checks": ["Single points, in VASP unless another code is named, on r²SCAN+rVV10 structures that the learned potential PET-MAD searched, at 0 K with static nuclei. One-shot HSE06 is HSE06's energy and levels on r²SCAN+rVV10's orbitals, without self-consistency. Each member is in the lowest form that was found to keep its phase and its dopants' depth, and their sites in those needn't be alike. r²SCAN+rVV10's segregation energies, against 4 estimated from annealed surfaces (Y in ZrO2 and Al2O3, Ca in MgO and Mg in Al2O3): 143% off on average (our mark is 50%), and 3 are too large in size; 4 of 4 have the right sign. This missed our marks. Their trends across dopants, and the solution energies, are unchecked. A search with twice the effort, from another seed, found a lower form, by over 0.05 eV a cell, in 3 of 35 of the dopants' depths that keep their phase. The largest gain was 1.05 eV a cell, or 70% of their mean solution energy."], "members": [{"member": "bare", "note": "Its record lists doubts. With the dopants in the second layer, the O vacancy has ended at or partly at the top face, so the values there include its own segregation.", "r²SCAN+rVV10": -2.407, "r²SCAN": -2.346, "PBEsol": -2.308, "LDA": -2.428, "one-shot HSE06": -2.39}, {"member": "2 × (H2O taken up) on each face", "note": "Its record lists doubts.", "r²SCAN+rVV10": -2.15, "r²SCAN": -2.061, "PBEsol": -1.902, "LDA": -2.054, "one-shot HSE06": -2.032}], "agreement": {"margin": 0.03, "all methods": {"on_each_member's_sign": {"agree": 2, "disagree": 0}, "on_each_pair's_order": {"agree": 1, "disagree": 0}}, "r²SCAN against r²SCAN+rVV10": {"on_each_member's_sign": {"agree": 2, "disagree": 0}, "on_each_pair's_order": {"agree": 1, "disagree": 0}, "mean_difference": 0.075, "mean_absolute_difference_as_percent_of_the_mean_size": 3.3, "mean_absolute_difference_in_changes_between_members_as_percent_of_their_mean_size": 10.9}, "PBEsol against r²SCAN+rVV10": {"on_each_member's_sign": {"agree": 2, "disagree": 0}, "on_each_pair's_order": {"agree": 1, "disagree": 0}, "mean_difference": 0.174, "mean_absolute_difference_as_percent_of_the_mean_size": 7.6, "mean_absolute_difference_in_changes_between_members_as_percent_of_their_mean_size": 58.0}, "LDA against r²SCAN+rVV10": {"on_each_member's_sign": {"agree": 2, "disagree": 0}, "on_each_pair's_order": {"agree": 1, "disagree": 0}, "mean_difference": 0.0375, "mean_absolute_difference_as_percent_of_the_mean_size": 2.6, "mean_absolute_difference_in_changes_between_members_as_percent_of_their_mean_size": 45.5}, "one-shot HSE06 against r²SCAN+rVV10": {"on_each_member's_sign": {"agree": 2, "disagree": 0}, "on_each_pair's_order": {"agree": 1, "disagree": 0}, "mean_difference": 0.0675, "mean_absolute_difference_as_percent_of_the_mean_size": 3.0, "mean_absolute_difference_in_changes_between_members_as_percent_of_their_mean_size": 39.3}}}, {"quantity": "the segregation energy from the middle to the second layer, in eV for each atom of the first-named dopant", "methods_and_checks": ["Single points, in VASP unless another code is named, on r²SCAN+rVV10 structures that the learned potential PET-MAD searched, at 0 K with static nuclei. One-shot HSE06 is HSE06's energy and levels on r²SCAN+rVV10's orbitals, without self-consistency. Each member is in the lowest form that was found to keep its phase and its dopants' depth, and their sites in those needn't be alike. r²SCAN+rVV10's segregation energies, against 4 estimated from annealed surfaces (Y in ZrO2 and Al2O3, Ca in MgO and Mg in Al2O3): 143% off on average (our mark is 50%), and 3 are too large in size; 4 of 4 have the right sign. This missed our marks. Their trends across dopants, and the solution energies, are unchecked. A search with twice the effort, from another seed, found a lower form, by over 0.05 eV a cell, in 3 of 35 of the dopants' depths that keep their phase. The largest gain was 1.05 eV a cell, or 70% of their mean solution energy."], "members": [{"member": "bare", "note": "Its record lists doubts. With the dopants in the second layer, the O vacancy has ended at or partly at the top face, so the values there include its own segregation.", "r²SCAN+rVV10": -0.793, "r²SCAN": -0.726, "PBEsol": -0.776, "LDA": -0.959, "one-shot HSE06": -0.756}, {"member": "2 × (H2O taken up) on each face", "note": "Its record lists doubts.", "r²SCAN+rVV10": -0.211, "r²SCAN": -0.181, "PBEsol": -0.249, "LDA": -0.334, "one-shot HSE06": -0.228}], "agreement": {"margin": 0.03, "all methods": {"on_each_member's_sign": {"agree": 2, "disagree": 0}, "on_each_pair's_order": {"agree": 1, "disagree": 0}}, "r²SCAN against r²SCAN+rVV10": {"on_each_member's_sign": {"agree": 2, "disagree": 0}, "on_each_pair's_order": {"agree": 1, "disagree": 0}, "mean_difference": 0.0485, "mean_absolute_difference_as_percent_of_the_mean_size": 9.7, "mean_absolute_difference_in_changes_between_members_as_percent_of_their_mean_size": 6.4}, "PBEsol against r²SCAN+rVV10": {"on_each_member's_sign": {"agree": 2, "disagree": 0}, "on_each_pair's_order": {"agree": 1, "disagree": 0}, "mean_difference": -0.0105, "mean_absolute_difference_as_percent_of_the_mean_size": 5.5, "mean_absolute_difference_in_changes_between_members_as_percent_of_their_mean_size": 9.5}, "LDA against r²SCAN+rVV10": {"on_each_member's_sign": {"agree": 2, "disagree": 0}, "on_each_pair's_order": {"agree": 1, "disagree": 0}, "mean_difference": -0.144, "mean_absolute_difference_as_percent_of_the_mean_size": 28.8, "mean_absolute_difference_in_changes_between_members_as_percent_of_their_mean_size": 7.4}, "one-shot HSE06 against r²SCAN+rVV10": {"on_each_member's_sign": {"agree": 2, "disagree": 0}, "on_each_pair's_order": {"agree": 1, "disagree": 0}, "mean_difference": 0.01, "mean_absolute_difference_as_percent_of_the_mean_size": 5.4, "mean_absolute_difference_in_changes_between_members_as_percent_of_their_mean_size": 9.3}}}, {"quantity": "the segregation energy from the second to the top layer, in eV for each atom of the first-named dopant", "methods_and_checks": ["Single points, in VASP unless another code is named, on r²SCAN+rVV10 structures that the learned potential PET-MAD searched, at 0 K with static nuclei. One-shot HSE06 is HSE06's energy and levels on r²SCAN+rVV10's orbitals, without self-consistency. Each member is in the lowest form that was found to keep its phase and its dopants' depth, and their sites in those needn't be alike. r²SCAN+rVV10's segregation energies, against 4 estimated from annealed surfaces (Y in ZrO2 and Al2O3, Ca in MgO and Mg in Al2O3): 143% off on average (our mark is 50%), and 3 are too large in size; 4 of 4 have the right sign. This missed our marks. Their trends across dopants, and the solution energies, are unchecked. A search with twice the effort, from another seed, found a lower form, by over 0.05 eV a cell, in 3 of 35 of the dopants' depths that keep their phase. The largest gain was 1.05 eV a cell, or 70% of their mean solution energy."], "members": [{"member": "bare", "note": "Its record lists doubts. With the dopants in the second layer, the O vacancy has ended at or partly at the top face, so the values there include its own segregation.", "r²SCAN+rVV10": -1.614, "r²SCAN": -1.619, "PBEsol": -1.531, "LDA": -1.469, "one-shot HSE06": -1.633}, {"member": "2 × (H2O taken up) on each face", "note": "Its record lists doubts.", "r²SCAN+rVV10": -1.94, "r²SCAN": -1.881, "PBEsol": -1.654, "LDA": -1.72, "one-shot HSE06": -1.804}], "agreement": {"margin": 0.03, "all methods": {"on_each_member's_sign": {"agree": 2, "disagree": 0}, "on_each_pair's_order": {"agree": 1, "disagree": 0}}, "r²SCAN against r²SCAN+rVV10": {"on_each_member's_sign": {"agree": 2, "disagree": 0}, "on_each_pair's_order": {"agree": 1, "disagree": 0}, "mean_difference": 0.027, "mean_absolute_difference_as_percent_of_the_mean_size": 1.8, "mean_absolute_difference_in_changes_between_members_as_percent_of_their_mean_size": 19.6}, "PBEsol against r²SCAN+rVV10": {"on_each_member's_sign": {"agree": 2, "disagree": 0}, "on_each_pair's_order": {"agree": 1, "disagree": 0}, "mean_difference": 0.185, "mean_absolute_difference_as_percent_of_the_mean_size": 10.4, "mean_absolute_difference_in_changes_between_members_as_percent_of_their_mean_size": 62.3}, "LDA against r²SCAN+rVV10": {"on_each_member's_sign": {"agree": 2, "disagree": 0}, "on_each_pair's_order": {"agree": 1, "disagree": 0}, "mean_difference": 0.182, "mean_absolute_difference_as_percent_of_the_mean_size": 10.3, "mean_absolute_difference_in_changes_between_members_as_percent_of_their_mean_size": 23.0}, "one-shot HSE06 against r²SCAN+rVV10": {"on_each_member's_sign": {"agree": 2, "disagree": 0}, "on_each_pair's_order": {"agree": 1, "disagree": 0}, "mean_difference": 0.0585, "mean_absolute_difference_as_percent_of_the_mean_size": 4.4, "mean_absolute_difference_in_changes_between_members_as_percent_of_their_mean_size": 47.5}}}, {"quantity": "the solution energy in the middle, against the dopants' and the host's own compounds, in eV for each atom of the first-named dopant", "methods_and_checks": ["Single points, in VASP unless another code is named, on r²SCAN+rVV10 structures that the learned potential PET-MAD searched, at 0 K with static nuclei. One-shot HSE06 is HSE06's energy and levels on r²SCAN+rVV10's orbitals, without self-consistency. Each member is in the lowest form that was found to keep its phase and its dopants' depth, and their sites in those needn't be alike. r²SCAN+rVV10's segregation energies, against 4 estimated from annealed surfaces (Y in ZrO2 and Al2O3, Ca in MgO and Mg in Al2O3): 143% off on average (our mark is 50%), and 3 are too large in size; 4 of 4 have the right sign. This missed our marks. Their trends across dopants, and the solution energies, are unchecked. A search with twice the effort, from another seed, found a lower form, by over 0.05 eV a cell, in 3 of 35 of the dopants' depths that keep their phase. The largest gain was 1.05 eV a cell, or 70% of their mean solution energy."], "members": [{"member": "bare", "note": "Its record lists doubts. With the dopants in the second layer, the O vacancy has ended at or partly at the top face, so the values there include its own segregation.", "r²SCAN+rVV10": 1.532, "r²SCAN": 1.479, "PBEsol": 1.41, "LDA": 1.47, "one-shot HSE06": 1.453}, {"member": "2 × (H2O taken up) on each face", "note": "Its record lists doubts.", "r²SCAN+rVV10": 1.513, "r²SCAN": 1.464, "PBEsol": 1.371, "LDA": 1.415, "one-shot HSE06": 1.451}], "agreement": {"margin": 0.03, "all methods": {"on_each_member's_sign": {"agree": 2, "disagree": 0}, "on_each_pair's_order": {"agree": 0, "disagree": 0, "too_close_to_tell": 1}}, "r²SCAN against r²SCAN+rVV10": {"on_each_member's_sign": {"agree": 2, "disagree": 0}, "on_each_pair's_order": {"agree": 0, "disagree": 0, "too_close_to_tell": 1}, "mean_difference": -0.051, "mean_absolute_difference_as_percent_of_the_mean_size": 3.3, "mean_absolute_difference_in_changes_between_members_as_percent_of_their_mean_size": null}, "PBEsol against r²SCAN+rVV10": {"on_each_member's_sign": {"agree": 2, "disagree": 0}, "on_each_pair's_order": {"agree": 0, "disagree": 0, "too_close_to_tell": 1}, "mean_difference": -0.132, "mean_absolute_difference_as_percent_of_the_mean_size": 8.7, "mean_absolute_difference_in_changes_between_members_as_percent_of_their_mean_size": null}, "LDA against r²SCAN+rVV10": {"on_each_member's_sign": {"agree": 2, "disagree": 0}, "on_each_pair's_order": {"agree": 0, "disagree": 0, "too_close_to_tell": 1}, "mean_difference": -0.08, "mean_absolute_difference_as_percent_of_the_mean_size": 5.3, "mean_absolute_difference_in_changes_between_members_as_percent_of_their_mean_size": null}, "one-shot HSE06 against r²SCAN+rVV10": {"on_each_member's_sign": {"agree": 2, "disagree": 0}, "on_each_pair's_order": {"agree": 0, "disagree": 0, "too_close_to_tell": 1}, "mean_difference": -0.0705, "mean_absolute_difference_as_percent_of_the_mean_size": 4.6, "mean_absolute_difference_in_changes_between_members_as_percent_of_their_mean_size": null}}}, {"quantity": "the solution energy in the top layer, against the dopants' and the host's own compounds, in eV for each atom of the first-named dopant", "methods_and_checks": ["Single points, in VASP unless another code is named, on r²SCAN+rVV10 structures that the learned potential PET-MAD searched, at 0 K with static nuclei. One-shot HSE06 is HSE06's energy and levels on r²SCAN+rVV10's orbitals, without self-consistency. Each member is in the lowest form that was found to keep its phase and its dopants' depth, and their sites in those needn't be alike. r²SCAN+rVV10's segregation energies, against 4 estimated from annealed surfaces (Y in ZrO2 and Al2O3, Ca in MgO and Mg in Al2O3): 143% off on average (our mark is 50%), and 3 are too large in size; 4 of 4 have the right sign. This missed our marks. Their trends across dopants, and the solution energies, are unchecked. A search with twice the effort, from another seed, found a lower form, by over 0.05 eV a cell, in 3 of 35 of the dopants' depths that keep their phase. The largest gain was 1.05 eV a cell, or 70% of their mean solution energy."], "members": [{"member": "bare", "note": "Its record lists doubts. With the dopants in the second layer, the O vacancy has ended at or partly at the top face, so the values there include its own segregation.", "r²SCAN+rVV10": -0.874, "r²SCAN": -0.867, "PBEsol": -0.898, "LDA": -0.959, "one-shot HSE06": -0.937}, {"member": "2 × (H2O taken up) on each face", "note": "Its record lists doubts.", "r²SCAN+rVV10": -0.637, "r²SCAN": -0.597, "PBEsol": -0.531, "LDA": -0.639, "one-shot HSE06": -0.581}], "agreement": {"margin": 0.03, "all methods": {"on_each_member's_sign": {"agree": 2, "disagree": 0}, "on_each_pair's_order": {"agree": 1, "disagree": 0}}, "r²SCAN against r²SCAN+rVV10": {"on_each_member's_sign": {"agree": 2, "disagree": 0}, "on_each_pair's_order": {"agree": 1, "disagree": 0}, "mean_difference": 0.0235, "mean_absolute_difference_as_percent_of_the_mean_size": 3.1, "mean_absolute_difference_in_changes_between_members_as_percent_of_their_mean_size": 13.9}, "PBEsol against r²SCAN+rVV10": {"on_each_member's_sign": {"agree": 2, "disagree": 0}, "on_each_pair's_order": {"agree": 1, "disagree": 0}, "mean_difference": 0.041, "mean_absolute_difference_as_percent_of_the_mean_size": 8.6, "mean_absolute_difference_in_changes_between_members_as_percent_of_their_mean_size": 54.9}, "LDA against r²SCAN+rVV10": {"on_each_member's_sign": {"agree": 2, "disagree": 0}, "on_each_pair's_order": {"agree": 1, "disagree": 0}, "mean_difference": -0.0435, "mean_absolute_difference_as_percent_of_the_mean_size": 5.8, "mean_absolute_difference_in_changes_between_members_as_percent_of_their_mean_size": 35.0}, "one-shot HSE06 against r²SCAN+rVV10": {"on_each_member's_sign": {"agree": 2, "disagree": 0}, "on_each_pair's_order": {"agree": 1, "disagree": 0}, "mean_difference": -0.0035, "mean_absolute_difference_as_percent_of_the_mean_size": 7.9, "mean_absolute_difference_in_changes_between_members_as_percent_of_their_mean_size": 50.2}}}, {"quantity": "the change in the top's vacuum level over the bottom's, with the dopants in the top layer, in eV", "methods_and_checks": [{"for": ["bare"], "about": "Single points, in VASP unless another code is named, on r²SCAN+rVV10 structures that the learned potential PET-MAD searched, at 0 K with static nuclei. One-shot HSE06 is HSE06's energy and levels on r²SCAN+rVV10's orbitals, without self-consistency. Each member is in the lowest form that was found to keep its phase and its dopants' depth, and their sites in those needn't be alike. It hasn't been checked against measurements. A search with twice the effort, from another seed, found a lower form, by over 0.05 eV a cell, in 3 of 35 of the dopants' depths that keep their phase. The largest gain was 1.05 eV a cell, or 70% of their mean solution energy. A doped film often has several nearly tied forms, and which is lowest can change the vacuum's step by 1 eV, or as much as its whole size."}, {"for": ["2 × (H2O taken up) on each face"], "about": "Single points, in VASP unless another code is named, on r²SCAN+rVV10 structures that the learned potential PET-MAD searched, at 0 K with static nuclei. One-shot HSE06 is HSE06's energy and levels on r²SCAN+rVV10's orbitals, without self-consistency. Each member is in the lowest form that was found to keep its phase and its dopants' depth, and their sites in those needn't be alike. It hasn't been checked against measurements. A search with twice the effort, from another seed, found a lower form, by over 0.05 eV a cell, in 3 of 35 of the dopants' depths that keep their phase. The largest gain was 1.05 eV a cell, or 70% of their mean solution energy. With hydrogen on the faces, the levels depend on which of several nearly tied arrangements is lowest. In 33 of our first 94 watered films with several forms, those within 0.1 eV of each other differed by over 0.5 eV in the vacuum's step, and by up to 1.9 eV, or 30% of an ionisation energy. A doped film often has several nearly tied forms, and which is lowest can change the vacuum's step by 1 eV, or as much as its whole size."}], "members": [{"member": "bare", "note": "Its record lists doubts. With the dopants in the second layer, the O vacancy has ended at or partly at the top face, so the values there include its own segregation.", "r²SCAN+rVV10": -1.25, "r²SCAN": -1.25, "PBEsol": -1.22, "LDA": -1.22}, {"member": "2 × (H2O taken up) on each face", "note": "Its record lists doubts.", "r²SCAN+rVV10": -0.85, "r²SCAN": -0.85, "PBEsol": -0.84, "LDA": -0.83}], "agreement": {"margin": 0.05, "all methods": {"on_each_member's_sign": {"agree": 2, "disagree": 0}, "on_each_pair's_order": {"agree": 1, "disagree": 0}}, "r²SCAN against r²SCAN+rVV10": {"on_each_member's_sign": {"agree": 2, "disagree": 0}, "on_each_pair's_order": {"agree": 1, "disagree": 0}, "mean_difference": 0.0, "mean_absolute_difference_as_percent_of_the_mean_size": 0.0, "mean_absolute_difference_in_changes_between_members_as_percent_of_their_mean_size": 0.0}, "PBEsol against r²SCAN+rVV10": {"on_each_member's_sign": {"agree": 2, "disagree": 0}, "on_each_pair's_order": {"agree": 1, "disagree": 0}, "mean_difference": 0.02, "mean_absolute_difference_as_percent_of_the_mean_size": 1.9, "mean_absolute_difference_in_changes_between_members_as_percent_of_their_mean_size": 5.0}, "LDA against r²SCAN+rVV10": {"on_each_member's_sign": {"agree": 2, "disagree": 0}, "on_each_pair's_order": {"agree": 1, "disagree": 0}, "mean_difference": 0.025, "mean_absolute_difference_as_percent_of_the_mean_size": 2.4, "mean_absolute_difference_in_changes_between_members_as_percent_of_their_mean_size": 2.5}}}]}